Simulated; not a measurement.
{"film": "amorphous In–Zn oxide (In:Zn = 1:2)", "defect": "one H in an oxygen vacancy", "method": "Plane-wave PAW DFT in VASP 6.6.1, with the potentials In_d, Ga_d_GW, Zn, O and H, at 450 eV, in a periodic amorphous cell of about 72 metal atoms, made self-consistent at the one k-point (¼, ¼, ¼). Each run begins with a rough one in PBEsol, which in a charged cell gives a BRMIX warning, as it starts from neutral atoms. Every run is a single point at a structure that r²SCAN relaxed in our DFT code, in a cell that a learned potential had quenched. A defect's structure is a minimum from a search about one site. It needn't be the lowest there, nor its charge the stable one. The cell has one defect for about 100 O, and a uniform background cancels any charge. Its O are matched to the perfect film's by the least movement, which also names any vacant site, and a distance from the defect is from the nearest of that site and its H. r²SCAN and LAK are meta-GGAs, and HSE06 is a screened hybrid. A quadrupole coupling, as NMR sees it, is C_Q = eQV_zz/h, where V_zz is the largest principal value in size of the electric field gradient at the nucleus, with the atoms at rest and no spin. η is that tensor's asymmetry, from 0 to 1, and near 1 the sign of C_Q means little. Q is 2.85783 for ²H, −25.58 for ¹⁷O, 772 for ¹¹⁵In, 107 for ⁷¹Ga and 122 for ⁶⁷Zn, in mb (Pyykkö, Mol. Phys. 116, 1328, 2018), the last good to 8%. The cores are frozen, so their polarisation is left out. The atoms described are any H, any hydroxyl's O, the nearest metal to any H on metal and, where electrons are trapped, the nearby metal or pair of metals whose spheres gain most s electrons in r²SCAN. Beside an H, those must also match the metals that hold the electrons in our DFT code. If that leaves no O or no metal, the most changed one is added, which is that within 4 Å whose 1s level the defect moves most, up or down. In, Ga and Zn count as bonded to O within 2.65, 2.35 and 2.5 Å, and to H within 2.45, 2.2 and 2.25, and H to O within 1.3.", "film's_making": "The film is modelled by 7 cubic, periodic and stoichiometric cells of 156 atoms, with no surface and no hydrogen of their own. A learned potential cooled each from a melt, at 10 K/ps from 1,900 to 700 K, at no pressure. 1 more of this film's cells was dropped for beginning to crystallise. r²SCAN relaxed the cells to zero pressure, though a cube keeps a shear stress of about 1 GPa, and aged them: it put a vacancy (neutral, and +2) or a proton at each O, or a hydride beside each metal atom, relaxed, undid that and relaxed again, and kept any form that was over 0.04 eV lower with no O–O or metal–metal bond. A wider search can still find lower ones. A sputtered or ALD film isn't made so, and its structure may differ.", "known_errors": "Against PySCF's r²SCAN with all electrons in 11 small molecules, the gradients at In, Ga and Zn were on average 10 to 12% too small with the usual potentials, and 2 to 4% with semicore ones, which free the next s and p shells. With either they were about 4% too small at O, and 3% too large at H. In four cells of amorphous InGaZnO₄, semicore potentials raised In's by 10%, Ga's by 9% and Zn's by 4%. No value here is corrected for that. In five defects' cells with the usual potentials, a cutoff of 600 eV or four k-points moved an element's in r²SCAN by under 1% on average. No larger cell was tried, and no second code has repeated a film.", "lab_check": "Against seven measured couplings of Zn, Ga and O in crystalline oxides and hydroxides, r²SCAN's median miss was 20%, which misses our bar of 15%, LAK's 20% and HSE06's 18%. r²SCAN's were 20 to 26% too small at three Ga, 43% at the one Zn, and up to 17% too large at three O. With semicore potentials, which we tried afterwards, its median miss was 18%. We found none at In or H, or in a film.", "series": "Quadrupole couplings: single H atoms in oxygen vacancies in amorphous In–Zn oxide (In:Zn = 1:2)", "cell": {"name": "cell 3, site 80", "atoms_with_no_defect": "In24 Zn48 O84", "side_Å": 12.44, "film's_density_g/cm³": 6.17}, "charge": "−1", "hydrogen_is": "H on metal", "metals_about_the_vacant_site_in_the_perfect_film": "Zn4", "atoms_within_4_Å_of_the_defect_or_described_below,_by_their_numbers_in_this_cell,_xyz_in_Å": "the vacant site: 0.02 -0.02 -0.23; H 155: 0.00 0.00 0.00; Zn 71: -1.35 0.96 0.06; Zn 32: 1.44 -0.48 0.70; Zn 41: 1.15 1.34 -1.70; O 143: 2.58 0.01 -0.90; O 97: -2.44 -0.95 -0.52; O 87: -1.22 2.12 -1.64; O 114: 0.29 0.12 -3.09; O 86: 1.62 0.76 2.26; O 104: -0.90 2.57 1.33; O 120: 1.47 2.67 -0.29; O 154: 1.59 -2.28 1.41; Zn 62: 1.95 -0.89 -2.63; Zn 50: 1.08 2.60 1.60; Zn 56: -2.03 -1.89 -2.16; O 113: -3.20 1.36 0.79; Zn 34: -0.29 3.60 -0.74; Zn 64: -2.89 -2.04 1.04; O 117: 2.04 -2.68 -1.94; Zn 45: -0.93 1.62 -3.60; Zn 70: 1.74 -3.51 -0.14; In 11: -1.13 -3.89 -0.28", "about_this_form": ["A wider search in r²SCAN has since found a lower form at this site and charge.", "In r²SCAN this form's highest filled level lies over the conduction edge or within 0.3 eV of it, so in a larger cell the band may take its electrons.", "Its H is bonded as at charge +1, and metals nearby trap the two further electrons. Except in Ga-rich films with no In, such forms nearly always lie over their site's form at +1 in HSE06, even with the Fermi level at the conduction edge.", "The film doesn't go back once this defect is undone, so its changes include a lasting rearrangement."], "nuclei": [{"nucleus": "²H of atom 155", "is": "an H on metal", "neighbours_(and_how_many_O_each_metal_has)": "Zn at 1.65 Å (4 O), Zn at 1.67 Å (3 O); nearest O at 2.67 and 2.73 Å", "C_Q_MHz": {"r²SCAN": 0.084, "LAK": 0.086, "HSE06": 0.087}, "η": {"r²SCAN": 0.08, "LAK": 0.08, "HSE06": 0.08}}, {"nucleus": "¹⁷O of atom 87", "is": "the most changed O within 4 Å", "neighbours_(and_how_many_O_each_metal_has)": "Zn at 1.97 Å (5 O), Zn at 2.03 Å (4 O), Zn at 2.04 Å (4 O), Zn at 2.06 Å (4 O), Zn at 2.50 Å (5 O)", "from_the_defect_Å": 2.85, "in_the_perfect_film": "Zn at 2.01 Å (4 O), Zn at 2.03 Å (4 O), Zn at 2.06 Å (5 O), Zn at 2.11 Å (4 O), Zn at 2.20 Å (6 O)", "moved_from_there_Å": 0.29, "in_the_perfect_film_in_r²SCAN": {"C_Q_MHz": 2.53, "η": 0.42}, "C_Q_MHz": {"r²SCAN": -2.23, "LAK": -2.12, "HSE06": -2.32}, "η": {"r²SCAN": 0.28, "LAK": 0.31, "HSE06": 0.26}}, {"nucleus": "⁶⁷Zn of atom 71", "is": "the nearest metal to an H on metal", "neighbours": "O at 2.03, 2.06, 2.11 and 2.28 Å; H at 1.65 Å; nearest metal Zn at 2.80 Å", "from_the_defect_Å": 1.65, "in_the_perfect_film": "O at 1.88, 1.94, 1.95 and 2.11 Å; nearest metal Zn at 2.83 Å", "moved_from_there_Å": 0.46, "in_the_perfect_film_in_r²SCAN": {"C_Q_MHz": -26.3, "η": 0.87}, "C_Q_MHz": {"r²SCAN": -16.4, "LAK": -17.0, "HSE06": -17.0}, "η": {"r²SCAN": 0.45, "LAK": 0.44, "HSE06": 0.43}}, {"nucleus": "¹¹⁵In of atom 11", "is": "a metal with a share of the trapped electrons", "neighbours": "O at 2.22, 2.23 and 2.26 Å; nearest metal Zn at 2.87 Å", "from_the_defect_Å": 4.03, "in_the_perfect_film": "O at 2.12, 2.17, 2.19, 2.20, 2.26 and 2.37 Å; nearest metal Zn at 3.01 Å", "moved_from_there_Å": 2.67, "s_electrons_gained_in_r²SCAN": 0.32, "in_the_perfect_film_in_r²SCAN": {"C_Q_MHz": 184, "η": 0.56}, "C_Q_MHz": {"r²SCAN": -232, "LAK": -247, "HSE06": -251}, "η": {"r²SCAN": 0.94, "LAK": 0.86, "HSE06": 0.92}}], "other_atoms_within_4_Å": {"columns": "the atom (and its neighbours), its distance from the defect in Å, C_Q in MHz in the perfect film in r²SCAN, the same here in r²SCAN, LAK and HSE06, and η here in r²SCAN", "rows": ["Zn 32 (3 O and 1 H, was 4 O) 1.67 -14.5 12.2 12.3 -12.5 0.95", "Zn 41 (5 O, was 6 O) 2.30 10.2 -21.4 -22.0 -22.4 0.25", "O 143 (InZn3) 2.64 -3.17 3.93 3.73 4.08 0.85", "O 97 (Zn4, was InZn3) 2.65 2.53 2.72 2.60 2.73 0.51", "O 114 (Zn4, was Zn5) 2.88 -2.75 5.74 5.42 5.94 0.44", "O 86 (InZn3) 2.88 -2.84 -2.67 -2.57 -2.81 0.30", "O 104 (InZn4, was InZn3) 3.03 3.51 -3.36 -3.24 -3.46 0.80", "O 120 (InZn3) 3.06 -1.58 2.43 2.28 2.55 0.68", "O 154 (Zn4) 3.12 -2.60 -2.13 -2.03 -2.24 0.35", "Zn 62 (4 O) 3.20 -12.7 -16.0 -16.2 -16.6 0.87", "Zn 50 (4 O) 3.24 -6.0 6.4 6.4 6.4 0.78", "Zn 56 (3 O, was 4 O) 3.38 43.5 45.1 46.0 46.0 0.52", "O 113 (In2Zn2) 3.56 1.34 2.03 1.90 2.15 0.37", "Zn 34 (5 O, was 4 O) 3.67 14.8 -20.5 -20.9 -21.4 0.36", "Zn 64 (3 O, was 4 O) 3.69 34.6 44.5 45.4 45.2 0.26", "O 117 (Zn4) 3.75 2.59 2.68 2.54 2.77 0.80", "Zn 45 (4 O, was 5 O) 3.87 -12.1 10.5 10.7 10.8 0.97", "Zn 70 (4 O) 3.89 16.3 10.8 10.7 10.7 0.20"]}, "run_times": ["r²SCAN ground state, with core levels and field gradients, in VASP, 2 runs (156 atoms): 632 to 691 s each on 16 vCPUs (AMD EPYC).", "LAK ground state, with core levels and field gradients, in VASP (156 atoms): 934 s on 16 vCPUs (AMD EPYC).", "HSE06 ground state, with core levels and field gradients, in VASP (156 atoms): 2,945 s on 16 vCPUs (AMD EPYC)."]}